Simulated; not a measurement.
{"formula": "CoSb2O6", "space_group": "P4_2/mnm", "property": "relaxed structure and ground state", "method": {"name": "optB88-vdW", "program": "VASP 6.6.1", "in_general": "The crystal is relaxed with density functional theory in VASP, a plane-wave PAW code, using optB88-vdW, a nonlocal van der Waals functional, with spin. DFT starts from a learned potential's guess (PET-MAD or PET-OMat) where that lies near the starting structure, and from the starting structure too where the guess goes far. A few collinear magnetic orders are tried wherever a moment survives, and the relaxation keeps the starting symmetry unless such an order lowers it. All this is at 0 K, for perfectly ordered crystals, without zero-point energy, spin–orbit coupling or a Hubbard U. VASP gives the energies, forces and stresses, and our own optimiser moves the atoms and the cell, with the stress corrected for the finite cutoff.", "caveats": ["This functional's exchange is a GGA's, which makes a magnetic insulator's gap far too narrow, or closes it. In our test rev-vdW-DF2 gave NiCl₂ 1.0 eV, where HSE06 gave 4.2.", "The ground state's runs didn't search the filling of the open d or f shell, so a state of lower energy, perhaps with a gap, may have been missed."]}, "notes": ["This functional's exchange is a GGA's, which makes a magnetic insulator's gap far too narrow, or closes it. In our test rev-vdW-DF2 gave NiCl₂ 1.0 eV, where HSE06 gave 4.2."], "structure": {"cell": {"a": 4.7, "c": 9.482}, "sites": [["Co", "2a", 0, 0, 0], ["Sb", "4e", 0, 0, 0.3326], ["O", "4f", 0.3056, 0.3056, 0], ["O", "8j", 0.3045, 0.3045, 0.3306]], "relaxed_in": "optB88-vdW", "starting_structure": "a measured one from the Crystallography Open Database", "before_relaxation": {"space_group": "P4_2/mnm", "cell": {"a": 4.65, "c": 9.276}, "sites": [["Co", "2a", 0, 0, 0], ["Sb", "4e", 0, 0, 0.3358], ["O", "4f", 0.3082, 0.3082, 0], ["O", "8j", 0.3026, 0.3026, 0.3264]]}}, "values": {"volume_Å3_per_atom": 11.64, "density_g_per_cm3": 6.32, "formation_energy_eV_per_atom": -1.408, "band_gap_eV": 0.0, "magnetic_order": "antiferromagnetic", "net_spin_moment_μB_per_formula_unit": 0.0, "largest_atomic_spin_moment_μB": 2.48}, "measured": ["Measured at an unlisted temperature: a = 4.650 Å and c = 9.276 Å (Reimers et al., Journal of Solid State Chemistry 83, 20, 1989; COD 1530639). The relaxed volume is 4.4% larger. In the measured cell, the relaxed fractional coordinates put every atom within 0.05 Å of its measured place."], "notes_on_the_results": {"notes": ["Relaxed CoSb₂O₆: space group P4_2/mnm, 18 atoms in the primitive cell, 11.64 Å³ per atom, 6.32 g/cm³", "Neighbours: Co has 6 O (2 at 2.03 and 4 at 2.07 Å) [CoO₆ octahedron, angles 78 to 102°]. Sb has 6 O (4 at 2.02 and 2 at 2.05 Å) [SbO₆ octahedron, angles 78 to 101°]. O1 has 1 Co at 2.03 Å and 2 Sb at 2.05 Å. O2 has 2 Sb at 2.02 Å and 1 Co at 2.07 Å. The shortest Co–Sb distance is 3.15 Å and Sb–Sb 3.18 Å.", "Formation energy: −1.408 eV per atom, from ferromagnetic hcp Co (space group P6_3/mmc), rhombohedral Sb (space group R-3m) and O₂ molecules.", "Magnetism: antiferromagnetic, with no net moment. Spins are opposed in half of the Co–Co pairs at 4.70 Å and in half at 5.79 Å. The spins form (100) layers 2.4 Å apart, two up and two down. The moments within atomic spheres, whose radii are about 0.4 of each atom's shortest bond and so grow with it, are Co ±2.48, O1 ±0.04, O2 ±0.05 μB.", "This is the lowest state found from six collinear starts. On the structure relaxed from parallel spins, rougher runs with fewer k-points give the states these energies in meV per Co, by the share of Co–Co pairs that are opposed: this order (half at 4.70 Å and half at 5.79 Å), −13.5; all at 4.70 Å and half at 5.79 Å, −1.8; parallel, 0; none at 4.70 Å and half at 5.79 Å, +4.3. With the full k-points, and relaxed only where that promised a gain, this state lies 10.8 meV per Co below parallel spins. Relaxing this order promised next to no gain, so its structure is the one to which the parallel start relaxed. The list leaves out further states, from +10.4 up.", "Band gap (optB88-vdW): none, or under 0.05 eV, as the valence and conduction bands touch or nearly do. The density of states at the Fermi level, averaged over about 0.1 eV, is 0.16 per eV per atom."]}, "run_times": {"this_calculation": ["VASP, optB88-vdW single point, 14 runs: from 55 s (18 atoms, 64 k-points, light settings) to 67 min (36 atoms, 108 k-points, spin-polarised) on 32 vCPUs, summing to 2.9 h.", "The learned potential PET-OMat, finite-difference Hessian to precondition DFT's relaxation, 3 runs (18 atoms): 11 to 14 s each on 4 vCPUs, summing to 37 s.", "VASP, optB88-vdW relaxation, 3 runs (18 atoms): from 5.3 min (288 k-points, 3 steps) to 8.7 min (100 k-points, spin-polarised, 4 steps) on 32 vCPUs (AMD EPYC), summing to 20 min.", "VASP, optB88-vdW single point with band energies, 3 runs (36 atoms, 144 k-points, spin-polarised): from 23 min (bands at 17 k-points) to 46 min (bands at 61 k-points) on 32 vCPUs, summing to 94 min.", "Together these used 155 vCPU-hours."]}}